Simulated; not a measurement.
{"formula": "Th7Rh3", "space_group": "P6_3mc", "property": "relaxed structure and ground state", "method": {"name": "PBE0", "program": "dft", "in_general": "The crystal is relaxed with density functional theory in a plane-wave PAW code, using PBE0, a hybrid functional with a quarter of exact exchange, with spin. DFT starts from a learned potential's guess (PET-MAD or PET-OMat) where that lies near the starting structure, and from the starting structure too where the guess goes far. A few collinear magnetic orders are tried wherever a moment survives, and the relaxation keeps the starting symmetry unless such an order lowers it. All this is at 0 K, for perfectly ordered crystals, without zero-point energy, spin–orbit coupling, a Hubbard U or long-range dispersion forces. Here r²SCAN relaxes each crystal first and searches its magnetic orders. PBE0 then relaxes it again on a coarser k-mesh, and its energy is corrected to the usual mesh by the change that r²SCAN shows between the two. In HSE06, where we tested it, that leaves an error of about 2 meV per atom in an insulator, and up to 20 in a metal. Where both functionals give a crystal no moments and a gap of over 0.15 eV, and r²SCAN shows that the coarser mesh displaces its structure, that is corrected in the same way."}, "notes": ["Thorium has no stable isotope, so this crystal is radioactive.", "PBE0 began from r²SCAN's result, and ran on a coarser k-mesh. Its energy is corrected to the usual mesh by the change that r²SCAN shows between the two, which in a metal leaves it uncertain by 5 to 20 meV per atom."], "structure": {"cell": {"a": 9.979, "c": 6.317}, "sites": [["Th", "2b", "1/3", "2/3", 0], ["Th", "6c", 0.1273, 0.8727, 0.1562], ["Th", "6c", 0.4598, 0.5402, 0.4567], ["Rh", "6c", 0.183, 0.817, 0.7026]], "relaxed_in": "PBE0", "starting_structure": "a measured one from the Crystallography Open Database", "before_relaxation": {"space_group": "P6_3mc", "cell": {"a": 10.028, "c": 6.293}, "sites": [["Th", "2b", "1/3", "2/3", 0], ["Th", "6c", 0.126, 0.874, 0.19], ["Th", "6c", 0.456, 0.544, 0.47], ["Rh", "6c", 0.185, 0.815, 0.75]]}}, "values": {"volume_Å3_per_atom": 27.24, "density_g_per_cm3": 11.78, "formation_energy_eV_per_atom": -0.736, "band_gap_eV": 0.0, "magnetic_order": "none"}, "measured": ["Measured at an unlisted temperature: a = 10.028 Å and c = 6.293 Å (Ferro and Rambaldi, Acta Crystallographica 14, 1094, 1961; COD 2310902). The relaxed volume is 0.6% smaller. In the measured cell, the relaxed fractional coordinates put every atom within 0.18 Å of its measured place. One Th atom's 3 nearest Rh in the measured crystal lie at a mean of 3.02 Å, and in the relaxed one the same atoms lie at a mean of 3.21 Å. Either the calculation or the measurement may be at fault, since published coordinates are often much less sure than the cell."], "notes_on_the_results": {"notes": ["Relaxed Th₇Rh₃: space group P6_3mc, 20 atoms in the primitive cell, 27.24 Å³ per atom, 11.78 g/cm³", "Neighbours: Th1 has 3 Rh at 3.21 Å and 9 Th (3 at 3.59, 3 at 3.62 and 3 at 3.69 Å). Th2 has 4 Rh (2 at 2.82, 1 at 3.02 and 1 at 3.58 Å) and 11 Th at 3.64 to 3.85 Å. Th3 has 4 Rh (2 at 2.87 and 2 at 3.58 Å, the nearest two 103° apart) and 10 Th at 3.45 to 3.79 Å. Rh has 9 Th at 2.82 to 3.58 Å.", "Formation energy: −0.736 eV per atom, from fcc Th (space group Fm-3m) and fcc Rh (space group Fm-3m).", "Magnetism: no moments. No lower state with moments came from a search in r²SCAN, or from a start with high spins in PBE0.", "r²SCAN had relaxed the crystal to 27.29 Å³ per atom.", "Band gap (PBE0): none, so it is a metal."]}, "run_times": {"this_calculation": ["r²SCAN single point, 3 runs (20 atoms): from 17 s (16 k-points) to 2.5 min (36 k-points, spin-polarised) on 4 vCPUs (AMD EPYC), summing to 3.3 min.", "r²SCAN single point, 11 runs (20 atoms): from 22 s (200 k-points) to 2.0 min (96 k-points, spin-polarised, light settings) on 16 vCPUs, summing to 11 min.", "r²SCAN relaxation (20 atoms, 96 k-points, 7 steps): 51 s on 16 vCPUs (AMD EPYC).", "PBE0 single point, 3 runs (20 atoms, 16 k-points): from 9.2 min to 19 min (spin-polarised) on 16 vCPUs, summing to 38 min.", "PBE0 relaxation (20 atoms, 16 k-points, 10 steps): 33 min on 16 vCPUs (Intel Xeon).", "Together these used 22 vCPU-hours."]}}